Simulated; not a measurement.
{"formula": "PrCo(CN)6", "space_group": "P6_3/mmc", "property": "band gap", "method": {"name": "HSE06, without phonons or spin–orbit coupling", "program": "our DFT code", "known_error": "In our tests on eight compounds of Cr, Fe, Co or Ni without moments, HSE06's gap was always wider than the measured one, by 0.5 to 2.3 eV, about as much as it lay above plain r²SCAN's."}, "notes": ["If this gap lies between the filled and the empty d levels of Co, HSE06 may overstate it, since in pyrite it sets such levels over 1 eV farther apart than GW does (Zhang and Jiang, 2021, Front. Chem. 9, 747972).", "Real 4f levels can lie within the gap, and absorb light below it.", "The remaining notes are on the crystal's structure and ground state.", "Pr is calculated as trivalent, with its 4f electrons held in the core, so their moment and levels are left out. Its PAW file is pslibrary's, regenerated with an added f projector that was set by agreement with VASP.", "r²SCAN puts the magnetic metals Cr, Fe and Co too low in energy beside many of their compounds, so this crystal's energy above the hull may be too high."], "values": {"band_gap_eV": 6.0, "gap_type": "indirect", "valence_top_at": "M", "conduction_bottom_at": "Γ", "least_direct_gap_eV": 6.12, "least_direct_gap_at": "Γ"}, "structure": {"cell": {"a": 7.628, "c": 13.257}, "sites": [["Pr", "2c", "1/3", "2/3", 0.25], ["Co", "2a", 0, 0, 0], ["C", "12k", 0.1151, 0.2302, 0.0816], ["N", "12k", 0.1861, 0.3722, 0.1329]], "relaxed_in": "r²SCAN", "starting_structure": "a calculated one from the Materials Project"}, "ground_state": {"method": "r²SCAN", "program": "our DFT code", "energy_above_hull_meV_per_atom": 245, "band_gap_eV": 4.65, "magnetic_order_without_4f_moments": "none"}, "run_times": {"this_property": ["Our DFT code, HSE06 single point with band energies (28 atoms, 18 k-points, bands at 2 k-points): 97 s on 32 vCPUs (AMD EPYC)."]}}